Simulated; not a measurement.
{"material": "amorphous C₅₇H₄₃ at 2.481 g/cm³", "nominal_atomic_percent": {"C": 57.0, "H": 43.0}, "how_its_cells_were_made": "Learned potentials (NEPs) cooled 6 melts of about 144 atoms (starting temperature 4000 K) at 8.8 K/ps, at the stated density. Of several coolings of each, the amorphous one of lowest energy was annealed by the learned potential PET-MAD. The amorphous ones were 6 from NEP89. VASP, in r²SCAN+rVV10 without spin, then relaxed each glass's atoms at 0 K. Springs hindered gas molecules from forming while it was hot. The density is an input. So fast a quench leaves far more dangling bonds than a real film has, and the composition may really crystallise or unmix.", "cell": "Number 6 of 6. One cell's values scatter about the glass's.", "atoms_in_the_cell": {"C": 82, "H": 62}, "structure": {"method": "A learned potential's quench, last relaxed in r²SCAN+rVV10 by our DFT code.", "cubic_cell_side_angstrom": 8.883, "positions_angstrom": {"C": [[8.37, 0.24, 1.59], [8.61, 4.65, 6.78], [7.14, 8.33, 8.56], [6.26, 8.18, 2.12], [2.32, 1.1, 2.82], [7.62, 3.95, 2.24], [4.57, 6.45, 0.8], [7.93, 6.68, 1.24], [2.61, 0.77, 7.14], [4.38, 2.3, 2.33], [6.13, 7.37, 7.99], [4.34, 0.78, 4.22], [4.47, 5.31, 3.57], [5.34, 3.9, 5.77], [6.89, 5.71, 0.7], [3.68, 3.91, 0.71], [2.85, 0.93, 4.23], [0.36, 3.15, 4.31], [1.01, 5.27, 6.24], [1.09, 2.49, 5.44], [0.12, 4.78, 0.91], [8.66, 8.75, 2.98], [1.09, 5.56, 4.75], [1.19, 1.15, 7.4], [4.52, 7.31, 4.88], [4.73, 7.38, 8.53], [1.28, 6.48, 7.13], [7.41, 8.07, 1.13], [0.47, 1.34, 6.15], [7.54, 4.36, 0.82], [3.39, 2.82, 8.7], [2.34, 6.27, 8.17], [7.52, 2.0, 8.88], [3.08, 0.44, 8.5], [1.69, 6.6, 0.64], [0.56, 0.49, 0.68], [0.5, 0.21, 8.28], [0.51, 4.45, 3.87], [6.99, 6.42, 3.56], [7.55, 1.56, 1.44], [6.78, 0.85, 8.18], [7.84, 5.86, 7.22], [1.18, 3.84, 0.62], [3.67, 6.76, 7.6], [8.73, 4.89, 2.58], [5.07, 6.2, 5.7], [3.09, 3.32, 4.51], [6.46, 4.14, 3.12], [5.88, 6.89, 2.7], [4.5, 4.18, 6.93], [0.26, 7.36, 3.17], [3.52, 7.55, 2.7], [8.39, 0.76, 3.91], [8.43, 8.09, 7.81], [8.49, 2.17, 3.55], [2.33, 5.72, 1.72], [3.06, 1.68, 0.43], [4.07, 5.65, 6.66], [4.43, 8.84, 8.79], [5.26, 4.65, 2.42], [0.63, 7.0, 4.55], [5.36, 1.08, 8.44], [3.27, 1.59, 1.83], [6.91, 3.36, 8.8], [4.6, 3.53, 1.77], [3.37, 3.14, 7.28], [4.61, 6.83, 3.46], [0.24, 6.22, 0.44], [5.66, 5.85, 1.55], [6.64, 5.97, 8.11], [3.49, 6.57, 1.67], [8.0, 2.55, 2.38], [5.38, 5.04, 4.85], [5.02, 1.58, 3.41], [3.27, 1.91, 6.42], [6.7, 5.12, 4.2], [8.21, 6.32, 2.67], [6.28, 2.78, 5.76], [5.05, 8.7, 5.1], [2.54, 2.13, 5.12], [2.39, 4.3, 1.37], [0.0, 6.67, 7.88]], "H": [[2.33, 3.73, 2.28], [1.2, 3.21, 6.21], [5.87, 1.81, 5.49], [2.46, 5.2, 8.24], [6.51, 1.35, 1.66], [6.12, 8.73, 4.91], [1.84, 5.85, 2.66], [2.16, 5.63, 4.54], [5.87, 3.34, 0.25], [5.43, 8.7, 1.71], [1.52, 1.84, 2.86], [2.42, 8.59, 0.0], [8.69, 7.23, 5.22], [0.63, 0.41, 5.63], [4.98, 1.67, 7.64], [8.29, 1.49, 6.31], [8.85, 3.99, 7.6], [7.49, 4.85, 4.87], [3.44, 7.36, 5.09], [6.0, 6.47, 6.14], [3.45, 5.03, 3.64], [1.82, 0.2, 2.49], [8.11, 0.44, 4.88], [6.92, 3.74, 7.8], [3.44, 7.55, 6.9], [7.11, 2.92, 5.08], [1.75, 7.64, 0.92], [3.2, 5.56, 6.02], [5.3, 1.71, 0.43], [1.35, 3.74, 8.44], [8.11, 4.03, 6.06], [4.35, 0.01, 0.97], [5.1, 4.08, 7.81], [7.14, 7.18, 4.33], [1.44, 7.64, 4.88], [7.58, 6.37, 6.29], [6.58, 8.78, 2.95], [2.62, 8.8, 6.47], [2.92, 4.16, 5.16], [1.24, 2.09, 7.93], [1.14, 7.37, 2.55], [1.52, 7.37, 6.57], [2.38, 0.06, 4.66], [6.08, 7.72, 6.97], [6.09, 1.55, 3.46], [6.93, 0.87, 7.1], [4.27, 1.66, 6.14], [1.82, 4.61, 6.43], [6.71, 2.62, 6.73], [2.59, 3.51, 3.59], [4.14, 3.23, 4.37], [2.64, 7.59, 3.3], [8.51, 2.15, 8.49], [1.2, 1.3, 0.96], [4.92, 0.05, 6.16], [4.09, 4.82, 0.22], [3.86, 8.54, 2.45], [8.21, 8.27, 6.76], [2.45, 3.7, 7.16], [0.9, 2.86, 0.98], [6.17, 3.22, 3.58], [5.86, 5.32, 7.8]]}}, "density": {"method": "It's an input.", "g_per_cm3": 2.48}, "pressure": {"method": "The static pressure at that density, in r²SCAN+rVV10 by our DFT code.", "known_error": "It was within 1.5 GPa of VASP's in 19 films. It depends on the quench, and isn't a prediction of a deposited film's stress.", "caution": "Some of these results are doubtful; see the notes after them.", "gpa": 33.7, "notes_on_the_results": {"caution": ["At this density the quenched network is strongly compressed, so the values below aren't those of a film that is free of stress."]}}, "thermal_conductivity": {"method": "Calculated by the harmonic theory of Allen and Feldman, in r²SCAN+rVV10 without spin, by our plane-wave PAW DFT code. That relaxed the cell's atoms again at its volume, to 0.003 eV/Å, and found its force constants by perturbation theory, at 500 eV and the k-point (¼, ¼, ¼). They were interpolated to 4×4×4 wavevectors. The long-ranged forces of the Born charges are left out in this cell, where the filled and empty levels at that k-point, which may be a defect's, lie within 0.5 eV, and the levels there are smeared by 0.05 eV. A mode's diffusivity sums its couplings to the others by the heat flux, and we gave that sum's delta function a Gaussian's standard deviation of 2.8 meV, which is four spacings of the lower half of the modes. The modes have Bose–Einstein statistics, and the structure is frozen at every temperature. Anharmonicity, the long free paths of sound waves, any electrons' heat and a film's interfaces are left out.", "known_error": "It failed its check, and can read far too low. For 17 films of silicon nitride, silicon and carbon at room temperature, it gave a median 0.7 of the measured value, and 0.4 to 1.0 for eight in ten. It told them apart no better than one constant does. Hydrogenated silicon came out at a third of the measured value, and a bulk diamond-like carbon at under a tenth. Three carbon films read 0.8 to 1.5 at room temperature, and 0.4 to 0.9 at 100 K.", "cautions": ["Some of these results are doubtful; see the notes after them."], "at_300_k_w_per_m_k": 1.43, "along_x_y_and_z_at_300_k_w_per_m_k": [1.21, 1.6, 1.49], "by_temperature_w_per_m_k": {"100 K": 0.385, "150 K": 0.682, "200 K": 0.964, "250 K": 1.21, "300 K": 1.43, "400 K": 1.78, "500 K": 2.04, "600 K": 2.22}, "notes_on_the_results": {"cautions": ["In this cell, halving or doubling the Gaussian changes the value at 300 K by 12%.", "In this cell, halving or doubling the Gaussian changes the value at 100 K by 37%."]}}, "run_times": ["r²SCAN+rVV10 relaxation, perturbation theory and Allen–Feldman sums in our DFT code (144 atoms): 458 s on 16 vCPUs (AMD EPYC)."]}